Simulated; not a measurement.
{"formula": "Mn2Co2NiIrAl2", "space_group": "P-4m2", "property": "orbital make-up of the electronic states", "method": {"name": "r²SCAN, with Löwdin's projections of the states", "program": "our DFT code", "known_error": "In our tests on 61 crystals, our DFT code and VASP agreed within 0.05 eV on a centre and 1 point on a share nine times in ten, but another choice of orbitals often changes a share by 10 to 60% of itself, and typically moves a centre by 0.1 eV, or by 0.3 for an early metal's d and 0.7 for a metal's p."}, "notes": ["Our DFT code projects the states on free atoms' orbitals, made orthogonal by Löwdin's method, and our own script averages over energy, so counts and shares are approximate.", "A shell's centre is the mean energy of the middle 80% of its filled states, over all its element's atoms, and its marks are the means around their 10% and 90% points. Its count includes its share of the bonds, so a formally empty shell has one too.", "Energies are from the Fermi level, and states are counted down to −12 eV, or −17 for Al 3p. A shell may have gaps between its marks, so its centre is a mean and needn't be a level. Weight in a distant band can pull a mark far out, and the centre too.", "Densities of states are of both spins, and are converged to about 5%, except beside narrow peaks and in dips. Those at the Fermi level are averaged over about 0.1 eV, so beside a steep edge they take in its tail.", "The rest of the states lies in shells that aren't named, such as most elements' outer s, or in no orbital, as between the atoms. Most metals' empty p shells aren't projected on, so their neighbours' counts and shares take in part of that weight.", "These states are calculated without spin–orbit coupling, which would split Ir 5d.", "The remaining notes are on the crystal's structure and ground state.", "r²SCAN puts the magnetic metals Cr, Fe and Co too low in energy beside many of their compounds, so one that has been made can seem unstable, most of all where that element is among its competing phases.", "r²SCAN can give a metal moments that are too large, or that the real one lacks, and can choose the wrong order."], "structure": {"cell": {"a": 4.111, "c": 5.798}, "sites": [["Mn", "2g", 0, 0.5, 0.2415], ["Co", "1a", 0, 0, 0], ["Co", "1c", 0.5, 0.5, 0.5], ["Ni", "1b", 0.5, 0.5, 0], ["Ir", "1d", 0, 0, 0.5], ["Al", "2g", 0, 0.5, 0.7551]], "relaxed_in": "r²SCAN", "starting_structure": "a calculated one from the Open Quantum Materials Database"}, "values": {"filled_shells": {"Mn 3d": {"electrons_per_atom": 5.7, "centre_eV": -2.37, "lower_mark_eV": -4.6, "upper_mark_eV": -0.7}, "Co 3d": {"electrons_per_atom": 7.9, "centre_eV": -1.77, "lower_mark_eV": -3.9, "upper_mark_eV": -0.7}, "Ni 3d": {"electrons_per_atom": 8.8, "centre_eV": -2.35, "lower_mark_eV": -3.8, "upper_mark_eV": -1.2}, "Ir 5d": {"electrons_per_atom": 8.2, "centre_eV": -3.31, "lower_mark_eV": -5.3, "upper_mark_eV": -0.9}, "Al 3p": {"electrons_per_atom": 2.6, "centre_eV": -3.76, "lower_mark_eV": -6.6, "upper_mark_eV": -1.0}}, "states_at_the_fermi_level_per_eV_per_atom": 0.28, "mean_states_per_eV_per_atom_in_ranges_from_the_fermi_level": {"−1.5 to 0 eV": 1.35, "−0.3 to 0 eV": 0.44, "0 to 0.3 eV": 0.23, "0 to 1.5 eV": 0.31}, "shares_at_the_fermi_level_percent": {"Mn 3d": 32, "Co 3d": 25, "Ir 5d": 15, "Al 3p": 12, "Ni 3d": 5, "the rest": 12}, "states_at_the_fermi_level_per_eV_per_atom_of_its_element": {"Mn 3d": 0.35, "Co 3d": 0.28, "Ni 3d": 0.11, "Ir 5d": 0.33, "Al 3p": 0.13}}, "ground_state": {"method": "r²SCAN", "program": "our DFT code", "energy_above_hull_meV_per_atom": 17, "magnetic_order": "ferromagnetic"}, "notes_on_the_results": {"notes": ["Within 1.5 eV of the Fermi level the density of states, per eV and atom and averaged over about 0.1 eV, is highest (2.23) at the lower end of that range. Within 1.5 eV of the Fermi level it is lowest (0.19) at +0.65 eV."]}, "run_times": {"this_property": ["Our DFT code, r²SCAN single point with density of states (8 atoms, 486 k-points, 3,072-point k-mesh for the density of states, spin-polarised): 53 s on 16 vCPUs (AMD EPYC)."]}}